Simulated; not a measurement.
{"film": "Mo", "face": "Mo(321)", "precursor": "MoO2I2", "co_reactants": ["B2H6"], "about": "A calculated cycle of thermal atomic layer deposition (ALD), in growth on one face of the film itself, so it says nothing of nucleation on another material. Its values are calculated, and use a measurement only where they say so. The precursor and the process may never have been tried, and volatility wasn't calculated. * marks an adsorbed species, (g) a gas and (s) a solid. Formulas show which atoms are joined, and no multiple bonds.", "caveat": "In rev-vdW-DF2's tests of this slab with Cl, CO and an adatom, a finer k-mesh than the energies' moved an energy of adsorption by up to 0.02 eV (0.9%), a wider cell (where the site was the same) by 0.010 eV (0.5%), and more held layers by 0.007 eV (0.4%), where the percentages are of those energies' mean size.", "series": ["Thermal ALD on Mo(321) with B2H6, in which the metal's precursor changes", "Thermal ALD on Mo(321) from MoO2I2, in which the co-reactant changes", "Thermal ALD from MoO2I2 and B2H6, in which the film or its face changes"], "conditions": "MoO2I2 at 10 Pa for 2 s, then B2H6 at 100 Pa for 10 s, each followed by 5 s in vacuum. Single BH3 units are in equilibrium with larger molecules, which are taken to land as such units with no barrier.", "method": {"slab": "The slab was cut from the crystal at rev-vdW-DF2's lattice (a = 3.149 Å), and is 8.2 Å thick, with its lowest 45% of atoms held. It has narrow (110) terraces, between close-packed steps.", "dft": "Plane-wave PAW DFT in our DFT code. Each adsorbed fragment and each step was calculated alone on a slab about 11 to 14 Å wide. Learned potentials proposed poses and paths, and rev-vdW-DF2 gave the structures and the adsorbates' harmonic vibrations. r²SCAN+rVV10, optB88-vdW and RPBE are single points on those. optB88-vdW is close kin to rev-vdW-DF2, so their agreement shows little. RPBE has no dispersion, and can leave a molecule unbound on those structures, which acts as a false barrier to its landing, so its kinetics means little for bulky precursors.", "network": "The steps were listed by rule: the loss of each ligand, the scissions of small fragments, chosen transfers of H and of ligands, and the ways to volatile products. A step outside that list may be faster. A metal complex or silane that any of our cycles doses is taken only in the pose in which it lands, even where a step makes it on the face. Some have a form that is lower by 0.2 to about 2 eV, so such a step can be far too slow.", "rates": "Harmonic transition-state theory, on the adsorbates' own modes less a saddle's lowest, with those under 50 cm⁻¹ raised to that, and ideal gases with their full entropy. There's no tunnelling, and equivalent paths count once. Diffusion and a molecule's landing in its adsorbed state are assumed to have no barrier. An atom joins or leaves a solid, with no barrier, as a bare adatom. On a flat face a lone one usually lies well above the solid, so the last ligand may leave more easily at a real step or island. A metal atom can also do so with one of the face's O, as at a kink, and in a further run with one halogen. Either can give etching, which may or may not be real. Where DFT's layers of a compound film's own elements, or of Al or Zn, gather into islands, atoms also pass straight between those and the solids, which can speed etching as well as growth, though a step's values are a lone adatom's. Other atoms first have to leave theirs.", "simulation": "Our own mean-field rate equations, with 15 sites a nm² and nothing fitted to measurements, ran from the clean face for up to 100 cycles. Residues can go on building up for thousands, so even a growth that isn't marked as still changing may later fall, or stop. By-products never return, one with a metal, Si or B but no C or H leaves no faster than its vapour pressure in that functional allows (where it isn't also a reactant, and the calculated solids and 100 Pa of O2 can make it up; RPBE's is often many powers of ten above the others', and can give false etching), and the face keeps its structure. In a cycle, residues stay on top and block the face, and a solid that their chemical potentials favour is only noted. The precursor was also run by itself, on the steps that all its cycles on this face share, and once more with its metal's carbides, nitrides, oxides and phosphides free to grow and one atomic layer of the film within reach. Any carbon of its own can also become graphite, with no barrier, in a third such run, and in no other. In those three its own O, and its N except on a nitride, are crowded as its other fragments are. No other solid has a surface of its own, so the model can miss the growth of an oxide that ends a real window. The cycles ended sooner only where they repeated exactly, or were very slow to integrate. Any others are marked as still changing if their deposit varied by over 5% plus 0.005 atoms a nm² in the last 30, unless they swing. A swing's mean can depend on the time steps. Si or B that nothing takes up stays adsorbed, so its dose limits itself by assumption. Bare foreign adatoms that are under 1e-20 a site name no solid, unless the face also holds islands of them, or bare carbon chains. A gas whose solids weren't calculated is assumed to have another halide's vapour pressure: MoOI4 takes MoOBr4's. In rev-vdW-DF2 at 300 °C, 37 pairs of one metal's like chlorides, bromides and iodides, of which at least one was under 100 Pa, differed by a mean 0.8 powers of ten (6% of the free energy of vaporisation), and Mo's and Rh's fluorides by up to 4.", "crowding": "A fragment's binding weakens as in DFT's layers of it, or of one with the same two or more atoms other than H, and steeply beyond the densest, which a small cell can make too sharp for a large ligand. Any other, and NH3, is raised by the layer's spreading pressure times its van der Waals footprint, and if it's volatile by at most its binding. Any attraction in DFT's layers is left out, unless single atoms gather into islands. A gas with a calculated vapour pressure counts as volatile above 1e-4 Pa, a sharp switch that can itself start or stop the growth. Only this cycle's own layers lend their curves, so another cycle on this face may crowd the same fragment differently. A molecule that may lie on top of the layer takes almost no room, so one that evaporates slowly can pile up past a layer. A metal complex's saddle is raised as its reactants are, and any other by the mean of its two sides. There are no hydrogen bonds between unlike species, so NH3 and H2O are hindered too much. In 5678 of our rev-vdW-DF2 calculations of a fragment or a saddle in a layer of another, made after this rule was chosen, the mean rise was 0.52 eV, and 0.80 eV by this rule, whose mean error was 0.50 eV (77% of the rises' mean size). 40% of those layers were of O, CO, Cl or F, and 75% on pure metals. A full layer can jam, since a step's products need their whole size in it, which can give a false lack of growth. Growth can be very sensitive to those sizes: making one residue 7% smaller cut one cycle's a hundredfold, and giving fragments that differ only in H their own sizes, in place of one, moved some onsets by over 200 K, in several functionals alike. The model also assumes that H crowds only H, that bare metal atoms crowd only each other, that a co-reactant's own O, N, halogen, Si, B, Al or Zn species crowd only each other (but for O beside a halide or oxide precursor), and that all the rest crowd each other. In DFT's layers those groups do crowd each other. The assumption stands in for a real layer's defects and for reactions on top of it, so the groups' amounts can add up to more than a real face holds. One further run has a single group. B with one or two H or halogens and no layer of its own is assumed to be crowded as B is, since by its footprint a full layer of B could never leave."}, "checks_against_measurements": ["This model missed our pass mark against published processes (70% of each outcome right, and temperatures within 50 K, better than guessing their median and 75% in order). So did an earlier version, whose cases guided its changes. It ran at its own doses, on flat faces, and is fitted to no case, but wasn't built blind to any. Growth counted, self-limited or not, at any temperature that the paper tried, unless one foreign solid stayed favoured. The figures are rev-vdW-DF2's. Its new cases are too few for a pass. Of 6 processes that grew the metal, it grew it in 3, but all of those are just old cases with one more dose. In 6 that grew an oxide or a nitride, it grew no metal, but nothing else either. For 7 precursors, its temperatures of decomposition were a mean 219 K from the published ones (42% of the absolute temperature; +162 K with its sign), or 120 K (23%; +40 K) if their carbon can become graphite, against 85 K for guessing their median. Many of the published ones are only upper bounds, and one is disputed. On the old cases, which are no test of the changes, it grew the metal in 19 of the 24 that did (RPBE in 4, and rev-vdW-DF2 in 2 if every adsorbate crowds every other), and wrongly in 3 of the 11 that didn't. It was off by 78 K (16%; +58 K) in 18 lowest reported temperatures of growth, against 47 K for guessing, and by 267 K (50%; +255 K) in 8 of decomposition, or 126 K (24%; +37 K) with graphite, against 86 K. Temperatures outside 50 to 650 °C count as those ends, and without graphite 9 of the 15 precursors didn't decompose below 650 °C. Most of the processes that grew the metal burn the ligands of Ru, Rh or Ir, and none confirms the model's growth from a chloride, or of a silicide or an aluminide.", "Against the tabulated enthalpies of 26 whole reactions of 12 precursors (halides, carbonyls and RuO₄), for each molecule of precursor, the mean absolute error was 1.57 eV (47% of the mean size) in rev-vdW-DF2, 1.59 (47%) in r²SCAN+rVV10, 1.94 (57%) in optB88-vdW and 1.76 (52%) in RPBE. Every one was too far uphill in every method, so the methods' spread doesn't show this error. VASP repeated three of them in all but RPBE, and was a further 0.05 to 0.36 eV uphill (2% to 13% of the error). In rev-vdW-DF2, 93 differences between them of over 0.3 eV (5.1 on average) were 15% off, and 95% had the right sign. So rev-vdW-DF2 missed our pass mark (0.5 eV and 15%). For 3 that burn two precursors' ligands, the mean absolute error was 5.53 eV (8.9% of the mean size) in rev-vdW-DF2, 4.46 (7.1%) in r²SCAN+rVV10, 5.67 (9.1%) in optB88-vdW and 4.88 (7.8%) in RPBE. So rev-vdW-DF2 missed our pass mark (the same).", "Against 15 barriers of small molecules on Ru, Rh, Ir and NiAl, derived from measurements (three are those of functionals that match molecular beams, one of them RPBE), the mean absolute error was 0.41 eV (46% of the mean size) in rev-vdW-DF2, 0.50 (55%) in r²SCAN+rVV10, 0.35 (39%) in optB88-vdW and 0.16 (18%) in RPBE. On average rev-vdW-DF2 put the 7 from the gas 0.56 eV (77%) too low, the 5 splittings on the surface 0.29 eV (31%) too low and the 3 recombinations 0.28 eV (22%) too high. In rev-vdW-DF2, 29 differences between them of over 0.2 eV (0.87 on average) were 58% off, and 86% had the right sign. So rev-vdW-DF2 missed our pass mark (0.2 eV and 25%, with differences under 50% off and 85% right in sign). RPBE met it. Trends between faces are barely tested. No measured case had a halogen, a precursor or a large ligand, or was on Mo or a silicide.", "Against 9 binding energies of H, O and small molecules on Ru, Rh and Ir, derived from measurements, the mean absolute error was 0.33 eV (29% of the mean size) in rev-vdW-DF2, 0.49 (43%) in r²SCAN+rVV10, 0.33 (29%) in optB88-vdW and 0.29 (25%) in RPBE. In rev-vdW-DF2, all of them were too strong. RPBE's error is mostly that of NH₃ and two alkanes, which it binds too weakly or not at all. In rev-vdW-DF2, 7 differences between them of over 0.2 eV (0.61 on average) were 25% off, and 100% had the right sign. So rev-vdW-DF2 missed our pass mark (0.2 eV and 25%, with differences under 50% off and 85% right in sign). Trends between faces are barely tested. No measured case had a halogen, a precursor or a large ligand, or was on Mo or a compound."], "this_network": {"fragments": 40, "steps": {"with a saddle": 44, "with no saddle on their lowest proposed path": 7, "with an estimated top": 9, "dropped, since a fragment of theirs falls apart by itself": 2}, "layers": 6}, "how_steps_are_given": "Each functional's list is the reaction energy and the barrier (electronic, in eV), and log10 of the rate constant per second at 200, 300 and 400 °C. All are for the bare face, and count from reactants that lie apart, so crowding changes them. A rate is the constant times each reactant's coverage, and a landing's is for one site at its dose's pressure. The bonds and the prefactor are rev-vdW-DF2's, and the prefactor goes with the electronic barrier at 300 °C. The lists of fastest steps rank only scissions, chosen transfers and desorption, and not additions or most other reverse steps, which may be faster.", "cycle": {"simulation": "rev-vdW-DF2's at 400 °C", "outcome": "no growth of Mo, with solid B favoured", "route": "A closed route for one unit of film, which doesn't run at any useful rate. It's pieced together from the commonest steps in any of that simulation's cycles, with a preference for taking up a co-reactant and for ordinary by-products.", "net": {"reaction": "MoO2I2(g) + 4 BH3(g) → Mo(s) + 2 BH2OH(g) + 2 BH2I(g) + H2(g)", "electronic energy, and free energy at 200, 300 and 400 °C with each gas at 1 bar, in eV": {"rev-vdW-DF2": [-3.71, -3.48, -3.48, -3.47], "r²SCAN+rVV10": [-3.81, -3.59, -3.59, -3.58], "optB88-vdW": [-3.38, -3.15, -3.15, -3.14], "RPBE": [-3.11, -2.89, -2.88, -2.88]}, "agreement": "The functionals agree on the sign at 300 °C, where they differ by up to 0.71 eV, or 22% of its mean size.", "by_other_methods": {"about": "Enthalpy at 298 K, partly from measurement. The gases and the solid's free atoms are in each method, in Gaussians, with rev-vdW-DF2's vibrations. The atoms condense by their elements' measured enthalpies of sublimation (CRC Handbook, 2000), and a compound forms from its elements in rev-vdW-DF2. It has no spin–orbit coupling, whose lowering of a heavy atom would put deposition further downhill. No rate or simulation uses it. Against the tabulated enthalpies of 12 reductions of gaseous halides and oxides by H₂, the mean absolute error was 0.46 eV (20% of the mean size) in ωB97M-V, 0.55 (23%) in ωB97M(2) and 0.35 (15%) in CCSD(T). So ωB97M-V missed our pass mark (0.5 eV and 15%). On the 26 reactions by which the slabs' methods were checked, the mean absolute error was 0.72 eV (21% of the mean size) in ωB97M-V, 0.85 (25%) in ωB97M(2) and 0.32 (9.4%) in CCSD(T). On the 3 that burn ligands, the mean absolute error was 1.68 eV (2.7% of the mean size) in ωB97M-V, 1.68 (2.7%) in ωB97M(2) and 0.32 (2.1%) in CCSD(T) (on the 1 that gave a value). No scored case had Rh or Ir.", "enthalpy_at_25_°C_eV": {"CCSD(T)": -4.56, "ωB97M-V": -5.2, "ωB97M(2)": -4.03}}}, "doses": [{"dose": "MoO2I2", "sum": "MoO2I2(g) + 2 B* + 4 H* → Mo(s) + 2 BH2I(g) + 2 O*", "steps": [{"step": "MoO2I2(g) → MoO2I2*", "rev-vdW-DF2": [-7.06, 0.0, 3.6, 3.6, 3.5], "r²SCAN+rVV10": [-7.81, 0.0, 3.6, 3.6, 3.5], "optB88-vdW": [-6.9, 0.0, 3.6, 3.6, 3.5], "RPBE": [-4.81, 0.0, 3.6, 3.6, 3.5]}, {"step": "MoO2I2* → MoOI2* + O*", "note": "In DFT further bonds parted beyond its top.", "rev-vdW-DF2": [-0.68, 0.19, 10.5, 10.8, 11.1], "r²SCAN+rVV10": [-0.75, 0.18, 10.6, 11.0, 11.2], "optB88-vdW": [-0.67, 0.15, 10.9, 11.2, 11.4], "RPBE": [-0.84, 0.09, 11.6, 11.8, 11.9], "bonds_at_the_saddle": "Mo–O 2.37 Å", "log10_prefactor": 12.5}, {"step": "MoOI2* → MoOI* + I*", "rev-vdW-DF2": [-0.28, 0.06, 11.4, 11.5, 11.6], "r²SCAN+rVV10": [-0.34, 0.05, 11.5, 11.6, 11.7], "optB88-vdW": [-0.3, 0.04, 11.6, 11.7, 11.7], "RPBE": [-0.4, 0.01, 11.9, 11.9, 12.0], "bonds_at_the_saddle": "Mo–I 4.05 Å", "log10_prefactor": 12.0}, {"step": "MoOI* → MoO* + I*", "rev-vdW-DF2": [-0.04, 0.11, 10.7, 11.0, 11.1], "r²SCAN+rVV10": [-0.05, 0.14, 10.5, 10.7, 10.9], "optB88-vdW": [-0.04, 0.08, 11.0, 11.2, 11.3], "RPBE": [-0.08, 0.06, 11.3, 11.4, 11.5], "bonds_at_the_saddle": "Mo–I 4.13 Å", "log10_prefactor": 11.9}, {"step": "MoO* → Mo(s) + O*, as at a kink, with no saddle by assumption", "reaction_energy_eV": {"rev-vdW-DF2": -0.34, "r²SCAN+rVV10": -0.37, "optB88-vdW": -0.3, "RPBE": -0.28}}, {"step": "B* + I* → BI*", "times": "2", "note": "Its lowest proposed path had no saddle. Any further barrier is the height of a pose on that path over the lowest one.", "rev-vdW-DF2": [1.52, 1.52, -3.1, -0.2, 1.9], "r²SCAN+rVV10": [1.68, 1.68, -4.8, -1.6, 0.6], "optB88-vdW": [1.48, 1.48, -2.7, 0.1, 2.1], "RPBE": [1.42, 1.42, -2.1, 0.6, 2.6], "log10_prefactor": 13.2}, {"step": "BI* + H* → BHI*", "times": "2", "note": "In DFT further bonds parted beyond its top.", "rev-vdW-DF2": [0.07, 4.7, 6.2, 7.2], "r²SCAN+rVV10": [0.18, 0.88, 4.0, 5.6, 6.8], "optB88-vdW": [0.1, 0.85, 4.3, 5.9, 7.0], "RPBE": [0.29, 0.95, 3.3, 5.0, 6.3], "bonds_at_the_saddle": "B–H 1.94 Å", "log10_prefactor": 13.4}, {"step": "BHI* + H* → BH2I*", "times": "2", "rev-vdW-DF2": [-0.09, 0.56, 7.4, 8.4, 9.2], "r²SCAN+rVV10": [-0.05, 0.6, 7.0, 8.1, 8.9], "optB88-vdW": [-0.1, 0.58, 7.2, 8.3, 9.0], "RPBE": [-0.05, 0.59, 7.1, 8.2, 9.0], "bonds_at_the_saddle": "B–H 2.01 Å", "log10_prefactor": 13.4}, {"step": "BH2I* → BH2I(g)", "times": "2", "rev-vdW-DF2": [3.35, 3.35, -18.4, -12.3, -8.0], "r²SCAN+rVV10": [3.64, 3.64, -21.5, -14.8, -10.2], "optB88-vdW": [3.18, 3.18, -16.6, -10.8, -6.8], "RPBE": [2.36, 2.36, -7.8, -3.6, -0.6], "log10_prefactor": 17.2}]}, {"dose": "B2H6", "sum": "4 BH3(g) + 2 O* → 2 BH2OH(g) + H2(g) + 2 B* + 4 H*", "steps": [{"step": "BH3(g) → BH3*", "times": "4", "rev-vdW-DF2": [-2.88, 0.0, 0.8, 2.4, 3.6], "r²SCAN+rVV10": [-3.12, 0.0, 0.1, 1.9, 3.2], "optB88-vdW": [-2.64, 0.0, 1.4, 2.9, 4.0], "RPBE": [-2.29, 0.0, 1.3, 2.9, 4.0]}, {"step": "BH3* → BH2* + H*", "times": "4", "rev-vdW-DF2": [-0.64, 0.03, 13.0, 13.1, 13.1], "r²SCAN+rVV10": [-0.73, 0.03, 13.0, 13.1, 13.1], "optB88-vdW": [-0.65, 0.05, 13.0, 13.0, 13.1], "RPBE": [-0.7, 0.04, 13.0, 13.1, 13.1], "bonds_at_the_saddle": "B–H 1.68 Å", "log10_prefactor": 13.3}, {"step": "BH2* → BH* + H*", "times": "2", "rev-vdW-DF2": [-0.11, 0.36, 10.1, 10.7, 11.0], "r²SCAN+rVV10": [-0.17, 0.35, 10.2, 10.8, 11.1], "optB88-vdW": [-0.13, 0.37, 9.9, 10.5, 10.9], "RPBE": [-0.14, 0.35, 10.2, 10.7, 11.1], "bonds_at_the_saddle": "B–H 1.79 Å", "log10_prefactor": 13.8}, {"step": "BH* → B* + H*", "times": "2", "rev-vdW-DF2": [-0.02, 0.39, 9.4, 10.1, 10.5], "r²SCAN+rVV10": [-0.1, 0.36, 9.7, 10.3, 10.7], "optB88-vdW": [-0.02, 0.42, 9.1, 9.8, 10.3], "RPBE": [-0.04, 0.39, 9.5, 10.1, 10.6], "bonds_at_the_saddle": "B–H 1.79 Å", "log10_prefactor": 13.5}, {"step": "2 H* → H2*", "rev-vdW-DF2": [1.09, 1.13, 1.6, 3.8, 5.3], "r²SCAN+rVV10": [1.22, 1.23, 0.1, 2.6, 4.3], "optB88-vdW": [1.1, 1.15, 1.4, 3.6, 5.1], "RPBE": [1.1, 1.13, 1.5, 3.7, 5.2], "bonds_at_the_saddle": "H–H 1.11 Å", "log10_prefactor": 13.7}, {"step": "H2* → H2(g)", "rev-vdW-DF2": [0.44, 0.44, 10.3, 11.0, 11.5], "r²SCAN+rVV10": [0.57, 0.57, 8.9, 9.9, 10.5], "optB88-vdW": [0.41, 0.41, 10.6, 11.3, 11.8], "RPBE": [0.27, 0.27, 12.1, 12.5, 12.8], "log10_prefactor": 14.9}, {"step": "H* + O* → OH*", "times": "2", "rev-vdW-DF2": [0.78, 1.6, -3.4, -0.5, 1.6], "r²SCAN+rVV10": [0.85, 1.74, -5.0, -1.8, 0.5], "optB88-vdW": [0.78, 1.66, -4.1, -1.1, 1.1], "RPBE": [0.66, 1.68, -4.3, -1.2, 1.0], "bonds_at_the_saddle": "O–H 1.29 Å", "log10_prefactor": 13.6}, {"step": "BH2* + OH* → BH2OH*", "times": "2", "rev-vdW-DF2": [1.02, 1.32, -1.6, 0.9, 2.6], "r²SCAN+rVV10": [1.18, 1.49, -3.3, -0.6, 1.4], "optB88-vdW": [0.99, 1.29, -1.2, 1.2, 2.9], "RPBE": [1.18, 1.47, -3.1, -0.3, 1.6], "bonds_at_the_saddle": "B–O 2.05 Å", "log10_prefactor": 12.5}, {"step": "BH2OH* → BH2OH(g)", "times": "2", "rev-vdW-DF2": [2.1, 2.1, -4.9, -1.0, 1.7], "r²SCAN+rVV10": [2.35, 2.35, -7.6, -3.2, -0.2], "optB88-vdW": [1.96, 1.96, -3.4, 0.2, 2.7], "RPBE": [1.27, 1.27, 3.9, 6.3, 7.9], "log10_prefactor": 17.5}]}]}, "competing_reactions": {"fastest_steps_of_each_reactant_and_ligand": {"MoO2I2*": [{"step": "MoO2I2* → MoO2I* + I*, with no saddle by assumption", "note": "Many starts of MoO2I2* fell apart as they relaxed on the learned potential PET-MAD, so the simulation lets it split and rejoin with no saddle, beside any path that has one. DFT didn't test that.", "reaction_energy_eV": {"rev-vdW-DF2": -0.19, "r²SCAN+rVV10": -0.22, "optB88-vdW": -0.2, "RPBE": -0.24}}, {"step": "MoO2I2* → MoO2I* + I*", "rev-vdW-DF2": [-0.19, 0.19, 10.7, 11.1, 11.3], "r²SCAN+rVV10": [-0.22, 0.18, 10.9, 11.2, 11.4], "optB88-vdW": [-0.2, 0.2, 10.6, 11.0, 11.3], "RPBE": [-0.24, 0.15, 11.2, 11.4, 11.6], "bonds_at_the_saddle": "Mo–I 3.27 Å", "log10_prefactor": 12.8}, {"step": "MoO2I2* → MoOI2* + O*", "values": "as above"}, {"step": "MoO2I2* → MoO2I2(g)", "rev-vdW-DF2": [7.06, 7.06, -56.3, -43.4, -34.3], "r²SCAN+rVV10": [7.81, 7.81, -64.3, -50.0, -39.9], "optB88-vdW": [6.9, 6.9, -54.6, -41.9, -33.0], "RPBE": [4.81, 4.81, -32.3, -23.5, -17.4], "log10_prefactor": 18.7}], "BH3*": [{"step": "BH3* → BH2* + H*", "values": "as above"}, {"step": "BH3* + I* → BH2* + HI*", "rev-vdW-DF2": [1.83, 2.6, -12.9, -8.2, -4.9], "r²SCAN+rVV10": [2.01, 2.8, -15.0, -10.0, -6.4], "optB88-vdW": [1.82, 2.6, -12.9, -8.2, -4.9], "RPBE": [1.75, 2.55, -12.5, -7.8, -4.6], "bonds_at_the_saddle": "B–H 3.13 Å, H–I 1.71 Å", "log10_prefactor": 14.6}, {"step": "BH3* → BH3(g)", "rev-vdW-DF2": [2.88, 2.88, -14.2, -8.9, -5.1], "r²SCAN+rVV10": [3.12, 3.12, -16.8, -11.0, -6.9], "optB88-vdW": [2.64, 2.64, -11.7, -6.8, -3.4], "RPBE": [2.29, 2.29, -7.9, -3.7, -0.7], "log10_prefactor": 16.4}]}, "the_precursor_alone": {"about": "One dose and purge of the precursor on the clean face at 400 °C, in rev-vdW-DF2's simulation.", "gases_given_off_less_taken_up_per_nm2": {"MoO2I2(g)": -10, "MoOI3(g)": 5.5, "I2(g)": 2.0, "MoI4(g)": 0.052, "I(g)": 0.015}, "left_on_each_nm2": {"O*": 15}, "doubt": "For its gases to leave at 400 °C, the model's crowding has to weaken their binding: MoOI3's by at least 4.7 eV and I2's by at least 3.1 eV. On a real face they may stay, or react in another way.", "one_of_its_routes": "MoO2I2(g) → 1/3 Mo(s) + 2/3 MoOI3(g) + 4/3 O*", "steps": [{"step": "MoO2I2(g) → MoO2I2*", "values": "as above"}, {"step": "MoO2I2* → MoOI2* + O*", "times": "2/3", "values": "as above"}, {"step": "MoO2I2* → MoO2I* + I*, with no saddle by assumption", "times": "1/3", "values": "as above"}, {"step": "MoO2I* → MoO2* + I*", "times": "1/3", "rev-vdW-DF2": [-0.94, 0.13, 10.8, 11.1, 11.2], "r²SCAN+rVV10": [-0.99, 0.1, 11.1, 11.3, 11.4], "optB88-vdW": [-0.94, 0.13, 10.8, 11.1, 11.2], "RPBE": [-1.11, 0.1, 11.2, 11.3, 11.5], "bonds_at_the_saddle": "Mo–I 3.26 Å", "log10_prefactor": 12.2}, {"step": "MoOI2* + I* → MoOI3*", "times": "2/3", "rev-vdW-DF2": [0.93, 0.96, 1.7, 3.5, 4.8], "r²SCAN+rVV10": [1.02, 1.04, 0.8, 2.8, 4.1], "optB88-vdW": [0.85, 0.9, 2.4, 4.0, 5.2], "RPBE": [1.04, 1.08, 0.5, 2.5, 3.9], "bonds_at_the_saddle": "Mo–I 3.24 Å", "log10_prefactor": 12.0}, {"step": "MoOI3* → MoOI3(g)", "times": "2/3", "rev-vdW-DF2": [7.51, 7.51, -59.8, -46.0, -36.4], "r²SCAN+rVV10": [8.11, 8.11, -66.3, -51.4, -40.9], "optB88-vdW": [7.34, 7.34, -58.0, -44.6, -35.1], "RPBE": [5.24, 5.24, -35.6, -26.1, -19.4], "log10_prefactor": 20.0}, {"step": "MoO2* → MoO* + O*", "times": "1/3", "rev-vdW-DF2": [0.12, 0.96, 3.1, 4.9, 6.2], "r²SCAN+rVV10": [0.07, 0.96, 3.2, 4.9, 6.2], "optB88-vdW": [0.12, 0.91, 3.6, 5.3, 6.5], "RPBE": [0.03, 0.9, 3.7, 5.4, 6.6], "bonds_at_the_saddle": "Mo–O 2.34 Å", "log10_prefactor": 13.3}, {"step": "MoO* → Mo(s) + O*, as at a kink, with no saddle by assumption", "times": "1/3", "values": "as above"}]}, "by_thermodynamics": {"about": "Each reactant's most favourable overall reaction by itself or with the film, whatever its rate, among the calculated solids and this network's gases, by rev-vdW-DF2's free energy at 300 °C.", "MoO2I2": {"reaction": "Mo(s) + MoO2I2(g) → MoI2(s) + MoO2(s)", "electronic energy, and free energy at 200, 300 and 400 °C with each gas at 1 bar, in eV": {"rev-vdW-DF2": [-2.69, -1.48, -1.24, -1.01], "r²SCAN+rVV10": [-3.13, -1.92, -1.68, -1.45], "optB88-vdW": [-2.95, -1.74, -1.5, -1.27], "RPBE": [-0.73, 0.47, 0.71, 0.95]}, "agreement": "The functionals disagree on the sign at 300 °C, where they differ by up to 2.39 eV, or 186% of its mean size."}, "B2H6": {"reaction": "2 Mo(s) + B2H6(g) → 2 MoB(s) + 3 H2(g)", "electronic energy, and free energy at 200, 300 and 400 °C with each gas at 1 bar, in eV": {"rev-vdW-DF2": [-2.15, -3.48, -3.68, -3.89], "r²SCAN+rVV10": [-2.09, -3.41, -3.61, -3.82], "optB88-vdW": [-1.77, -3.1, -3.3, -3.51], "RPBE": [-1.76, -3.09, -3.29, -3.5]}, "agreement": "The functionals agree on the sign at 300 °C, where they differ by up to 0.39 eV, or 11% of its mean size."}}, "decomposition_in_the_gas": {"method": "Single points in Gaussian bases in our DFT code, on PBE0-D3(BJ) structures, for the single steps that a search with the learned potential OrbMol-v2 found likeliest. Saddles have transition-state theory's rates, and bonds that break without one a ceiling, from rejoining at every collision. The rates are for 10 Pa of the vapour in 100 Pa of N2, and are forward ones alone, so less is lost where the products rejoin. Surfaces, chains and routes of several steps aren't counted, and can be far faster. Against 5 measured rates of silanes' and aluminium alkyls' eliminations at high pressure, the rates were off by a mean factor of 18.1 in ωB97M-V, 19.8 in PBE0-D3(BJ) and 86.0 in r²SCAN-D4. As free-energy barriers, in ωB97M-V, 8 differences between them of over 0.2 eV (0.68 on average) were 29% off, and 100% had the right sign. So ωB97M-V missed our pass mark (tenfold, with differences under 50% off and 85% right in sign). No transition metal's rate was checked, nor the slowing at low pressure. These rates aren't in the simulation.", "MoO2I2": {"fastest_at_400_°C": "MoO2I2 → MoO2I + I", "log10 of a ceiling on the calculated channels' forward rate per second at 200, 300 and 400 °C": {"ωB97M-V": [-12.8, -8.4, -5.3], "PBE0-D3(BJ)": [-15.4, -10.5, -7.0], "r²SCAN-D4": [-16.6, -11.4, -7.8], "ωB97M(2)": [-16.1, -11.0, -7.5], "CCSD(T)": [-15.3, -10.3, -6.9]}}, "B2H6": {"fastest_at_400_°C": "BH3 → BH + H2", "doubts": ["These are the rates of the route through single BH3 alone, and neither the vapour's rate nor a ceiling on it: at 300 °C it's mostly oligomers, which may decompose far faster by themselves.", "The splitting of B2H6 isn't counted as decomposition. In ωB97M-V, under 0.1% of the formula units in 10 Pa are single BH3 at 100 °C, and 12.3% at 400 °C. The total lacks their reactions with each other, and the oligomers' own channels."], "log10 of the calculated channels' forward rate per second at 200, 300 and 400 °C": {"ωB97M-V": [-31.9, -23.5, -17.6], "PBE0-D3(BJ)": [-34.6, -25.7, -19.4], "r²SCAN-D4": [-33.9, -25.1, -19.0], "ωB97M(2)": [-32.9, -24.3, -18.2], "CCSD(T)": [-30.6, -22.4, -16.6]}}}}, "simulated_growth": {"about": "Simulated every 25 °C. Growth is the metal's atoms a nm² in the last cycle, and counts from 0.15. It's unlimited, as in chemical vapour deposition, if it's over 30 or if a dose of the precursor by itself still deposits over a quarter as much after 200 to 1,900 s of it, on the shared steps, which lack any traps or routes that this cycle's add. That deposit may then still be changing, by tenfold or more. What one reactant deposits otherwise is named at about that share, and etching is a net loss of the metal. Such rates assume an endless supply of gas. Self-limited growth needn't be saturated, since the cycle may clear the residues that stop a reactant by itself. A window is where growth is self-limited, the metal's share of the deposit is within 9 at.% of the film's, the precursor doesn't go on depositing with its residues, and no foreign solid is named. One is named only if it's favoured at the end of every dose (in unlimited growth, of the precursor's), among the elements and the incomplete set of compounds, nearly all binary, that were calculated. The face also has to hold over one atom a nm² of each of its foreign elements, even if only in whole ligands, so a solid may be favoured within a window too. Of several, the one that gains most for each of its atoms is named, though another may be more stable. All four functionals put every checked deposition from a halide, a carbonyl or RuO4 too far uphill, by about half of its enthalpy's mean size, so a lack of growth, or etching, may be false even where they agree.", "doubt": "In the model all sites are alike, and each fragment and top has the best place that was found, so on this face every site can act as the step's edge, and the terraces have no paths of their own. MoO3 leaves as fast as its vapour pressure in the model allows at 625 to 650 °C in rev-vdW-DF2. That rate is an upper bound, and the pressure can be several powers of ten off, so any etching, onset or end of growth there is unsure. In rev-vdW-DF2 MoO2I2's dose is over 10,000 times its vapour pressure at 50 to 75 °C, so it would probably just condense there. The model doesn't let it, so any growth there may be false. Near or below the simulated amounts of B* and O*, DFT's layers rebuild the face or react, so their saturation is unsure, and a real face may go on reacting.", "rev-vdW-DF2": {"outcomes": {"50 °C": "no growth of Mo, with solid B2O3 favoured", "75 to 175 °C": "no growth of Mo, with solid B6O favoured", "200 to 225 °C": "no growth of Mo, with solid B favoured", "250 to 325 °C": "no growth of Mo, with solid B favoured; the precursor by itself deposits more if its residues can form MoO2", "350 to 650 °C": "no growth of Mo, with solid B favoured"}, "°C": [100, 150, 200, 250, 300, 350, 400], "Mo in a cycle": [0, 0.0085, 0, 0, 0, 0, 0], "Mo from the precursor alone": [0, 0, 0.023, 0.027, 0, 0, 0], "the same if its residues can form solids": [0, 0, 0.024, 0.36, 1.1, 0.02, 0], "earlier_cycles_that_did_grow_where_the_last_doesn't,_if_ten_or_more": {"225 °C": 10}, "at_400_°C_where_the_cycles_give_no_growth": {"left_on_each_nm2": {"B*": 25, "O*": 16}, "most_limiting_step": "The face is still slowly filling with O, of which the doses remove less than they bring."}}, "r²SCAN+rVV10": {"outcomes": {"50 to 75 °C": "no growth of Mo, with solid B2O3 favoured", "100 to 200 °C": "no growth of Mo, with solid B6O favoured", "225 to 650 °C": "no growth of Mo, with solid B favoured"}, "°C": [100, 150, 200, 250, 300, 350, 400], "Mo in a cycle": [0, 0, 0.034, 0, 0, 0, 0], "Mo from the precursor alone": [0, 0, 0, 0.029, 0, 0, 0], "earlier_cycles_that_did_grow_where_the_last_doesn't,_if_ten_or_more": {"250 °C": 12}, "at_400_°C_where_the_cycles_give_no_growth": {"left_on_each_nm2": {"B*": 25, "O*": 17}, "most_limiting_step": "The face is still slowly filling with O, of which the doses remove less than they bring."}}, "optB88-vdW": {"outcomes": {"50 °C": "no growth of Mo, with solid B2O3 favoured", "75 to 200 °C": "no growth of Mo, with solid B6O favoured", "225 °C": "no growth of Mo, with solid B favoured", "250 to 350 °C": "no growth of Mo, with solid B favoured; the precursor by itself deposits more if its residues can form MoO2", "375 to 650 °C": "no growth of Mo, with solid B favoured"}, "°C": [100, 150, 200, 250, 300, 350, 400], "Mo in a cycle": [0, 0.027, 0, 0, 0, 0, 0], "Mo from the precursor alone": [0, 0, 0.028, 0.027, 0, 0, 0], "the same if its residues can form solids": [0, 0.035, 0.023, 0.29, 1.1, 0.74, 0.0093], "earlier_cycles_that_did_grow_where_the_last_doesn't,_if_ten_or_more": {"200 °C": 13}, "at_400_°C_where_the_cycles_give_no_growth": {"left_on_each_nm2": {"B*": 25, "O*": 17}, "most_limiting_step": "The face is still slowly filling with O, of which the doses remove less than they bring."}}, "RPBE": {"outcomes": {"50 to 75 °C": "no growth of Mo, with solid MoB2 favoured", "100 to 125 °C": "no growth of Mo, with solid B6O favoured", "150 to 500 °C": "no growth of Mo, with solid B favoured", "525 to 550 °C": "etching, with solid B favoured", "575 to 650 °C": "the equations couldn't be integrated"}, "°C": [100, 150, 200, 250, 300, 350, 400], "Mo in a cycle": [0, 0, 0, 0, 0, 0, -0.0053], "Mo from the precursor alone": [0, 0, 0, 0, 0, 0, -0.0052], "at_400_°C_where_the_cycles_give_no_growth": {"left_on_each_nm2": {"B*": 25, "MoO3*": 3.4, "O*": 2.8}}}, "rev-vdW-DF2, if every adsorbate crowds every other": {"50 to 225 °C": "no growth of Mo, with solid B2O3 favoured", "250 to 325 °C": "no growth of Mo, with solid B2O3 favoured; the precursor by itself deposits more if its residues can form MoO2", "350 to 375 °C": "no growth of Mo, with solid B2O3 favoured", "400 to 425 °C": "no growth of Mo, with solid MoB favoured", "450 to 650 °C": "no growth of Mo, with solid MoB2 favoured"}, "rev-vdW-DF2, if a metal atom can join or leave the film with one halogen, as at a kink": {"50 °C": "no growth of Mo, with solid B2O3 favoured", "75 to 175 °C": "no growth of Mo, with solid B6O favoured", "200 to 225 °C": "no growth of Mo, with solid B favoured", "250 to 325 °C": "no growth of Mo, with solid B favoured; the precursor by itself deposits more if its residues can form MoO2", "350 to 650 °C": "no growth of Mo, with solid B favoured"}}, "one_simulated_cycle": {"about": "Cycle 100 of rev-vdW-DF2's simulation at 400 °C, on each nm². Only the largest amounts are given.", "doses": [{"dose": "MoO2I2", "gases_given_off_less_taken_up": {}, "left_after_its_purge": {"B*": 25, "O*": 16}}, {"dose": "B2H6", "gases_given_off_less_taken_up": {}, "left_after_its_purge": {"B*": 25, "O*": 16}}]}, "simulated_window_up_to_400_°C": {"rev-vdW-DF2": "none", "r²SCAN+rVV10": "none", "optB88-vdW": "none", "RPBE": "none", "agreement": "No functional has one.", "rev-vdW-DF2, if every adsorbate crowds every other": "none", "rev-vdW-DF2, if a metal atom can join or leave the film with one halogen, as at a kink": "none"}}